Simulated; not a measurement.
{"formula": "ZnSnF6", "space_group": "P-31c", "property": "elastic stiffness", "method": {"name": "r²SCAN, from the stresses under strains of about 1% with the atoms relaxed, at 0 K", "program": "dft", "known_error": "In our tests of r²SCAN on semiconductors and insulators without moments, the bulk modulus was typically 6% from the measured one (167 crystals), and the shear modulus 4%, mostly too high (57)."}, "notes": ["The constants are the independent ones, in Voigt's notation, with x along a and y in the plane of a and b.", "The first three moduli are a polycrystal's, as Hill's means of Reuss's and Voigt's bounds, and they give the sound speeds and the Debye temperature. The hydrostatic bulk modulus is a single crystal's, in the limit of zero pressure. The minimum conductivity is Cahill's estimate of what vibrations alone would carry in the same solid fully disordered, at high temperature, and isn't the crystal's.", "An elastically stable crystal can still have unstable vibrations.", "The values leave out spin–orbit coupling.", "The remaining notes are on the crystal's structure and ground state.", "The gap of a halide in r²SCAN is typically 25 to 35% too narrow, by our tests."], "caution": "The crystal's structure or ground state is in some doubt; see the notes after the results.", "structure": {"cell": {"a": 5.024, "c": 9.459}, "sites": [["Zn", "2c", "1/3", "2/3", 0.25], ["Sn", "2b", 0, 0, 0], ["F", "12i", 0.0251, 0.3311, 0.1221]], "relaxed_in": "r²SCAN", "starting_structure": "a calculated one from the Alexandria database"}, "values": {"bulk_modulus_GPa": 38.7, "shear_modulus_GPa": 29.3, "young_modulus_GPa": 70.2, "poisson_ratio": 0.2, "elastically_stable": true, "elastic_constants_GPa": {"C11": 58.5, "C12": 14.8, "C13": 30.3, "C33": 103, "C44": 42.9, "C15": -1.6}, "density_g_per_cm3": 4.79, "hydrostatic_bulk_modulus_GPa": 36.2, "bulk_modulus_bounds_GPa": [36.2, 41.2], "shear_modulus_bounds_GPa": [27.5, 31.2], "universal_anisotropy_index": 0.81, "bulk_over_shear_modulus": 1.32, "young_moduli_along_x_y_z_GPa": [48.8, 48.8, 77.9], "linear_compressibilities_along_x_y_z_per_TPa": [12.7, 12.7, 2.22], "longitudinal_sound_speed_km_per_s": 4.03, "transverse_sound_speed_km_per_s": 2.48, "mean_sound_speed_km_per_s": 2.73, "debye_temperature_K": 347, "minimum_lattice_thermal_conductivity_W_per_m_K": 0.91}, "ground_state": {"method": "r²SCAN", "program": "dft", "energy_above_hull_meV_per_atom": 7, "magnetic_order": "none"}, "notes_on_the_results": {"notes": ["The remaining notes are on the crystal's structure and ground state.", "The crystal lies 7 meV per atom above another structure of this formula, one from the Materials Project in space group R-3."]}, "run_times": {"this_property": ["r²SCAN relaxation in a fixed cell for the elastic constants, 5 runs (16 atoms, 108 k-points): from 4 s (1 step) to 19 s (5 steps) on 16 vCPUs, summing to 58 s."]}}